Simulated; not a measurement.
{"formula": "La2Rh3AgSn4", "space_group": "P-4m2", "property": "orbital make-up of the electronic states", "method": {"name": "r²SCAN, with Löwdin's projections of the states", "program": "our DFT code", "known_error": "In our tests on 61 crystals, our DFT code and VASP agreed within 0.05 eV on a centre and 1 point on a share nine times in ten, but another choice of orbitals often changes a share by 10 to 60% of itself, and typically moves a centre by 0.1 eV, or by 0.3 for an early metal's d and 0.7 for a metal's p."}, "notes": ["Our DFT code projects the states on free atoms' orbitals, made orthogonal by Löwdin's method, and our own script averages over energy, so counts and shares are approximate.", "A shell's centre is the mean energy of the middle 80% of its filled states, over all its element's atoms, and its marks are the means around their 10% and 90% points. Its count includes its share of the bonds, so a formally empty shell has one too.", "Energies are from the Fermi level, and states are counted down to −12 eV, or −17 for La 5d, Sn 5s and Sn 5p. A shell may have gaps between its marks, so its centre is a mean and needn't be a level. Weight in a distant band can pull a mark far out, and the centre too.", "Densities of states are of both spins, and are converged to about 5%, except beside narrow peaks and in dips. Those at the Fermi level are averaged over about 0.1 eV, so beside a steep edge they take in its tail.", "The rest of the states lies in shells that aren't named, such as most elements' outer s, or in no orbital, as between the atoms. Most metals' empty p shells aren't projected on, so their neighbours' counts and shares take in part of that weight.", "The d shell of La is wide enough to take in part of the neighbours' states, so its weight in the filled states and at the Fermi level can be too high.", "The f shell of La is empty in the free atom, so its count is mixed in from other states, and its weight in the filled states and at the Fermi level depends much on the projection.", "These states are calculated without spin–orbit coupling, which would split Sn 5p."], "structure": {"cell": {"a": 4.595, "c": 10.652}, "sites": [["La", "2g", 0, 0.5, 0.2521], ["Rh", "1a", 0, 0, 0], ["Rh", "2g", 0, 0.5, 0.6245], ["Ag", "1b", 0.5, 0.5, 0], ["Sn", "1c", 0.5, 0.5, 0.5], ["Sn", "1d", 0, 0, 0.5], ["Sn", "2g", 0, 0.5, 0.8661]], "relaxed_in": "r²SCAN", "starting_structure": "a calculated one from the Alexandria database"}, "values": {"filled_shells": {"La 5d": {"electrons_per_atom": 2.1, "centre_eV": -2.16, "lower_mark_eV": -6.8, "upper_mark_eV": -0.2}, "La 4f": {"electrons_per_atom": 0.2, "centre_eV": -1.54, "lower_mark_eV": -4.5, "upper_mark_eV": -0.2}, "Rh 4d": {"electrons_per_atom": 8.5, "centre_eV": -2.23, "lower_mark_eV": -3.8, "upper_mark_eV": -0.9}, "Ag 4d": {"electrons_per_atom": 9.7, "centre_eV": -5.42, "lower_mark_eV": -6.0, "upper_mark_eV": -4.3}, "Sn 5s": {"electrons_per_atom": 1.3, "centre_eV": -7.76, "lower_mark_eV": -9.1, "upper_mark_eV": -3.5}, "Sn 5p": {"electrons_per_atom": 2.7, "centre_eV": -2.83, "lower_mark_eV": -5.5, "upper_mark_eV": -0.5}}, "states_at_the_fermi_level_per_eV_per_atom": 0.67, "mean_states_per_eV_per_atom_in_ranges_from_the_fermi_level": {"−1.5 to 0 eV": 0.72, "−0.3 to 0 eV": 0.7, "0 to 0.3 eV": 0.6, "0 to 1.5 eV": 0.45}, "shares_at_the_fermi_level_percent": {"Rh 4d": 31, "Sn 5p": 30, "La 5d": 26, "La 4f": 3, "Sn 5s": 2, "Ag 4d": 1, "the rest": 7}, "states_at_the_fermi_level_per_eV_per_atom_of_its_element": {"La 5d": 0.86, "La 4f": 0.097, "Rh 4d": 0.69, "Ag 4d": 0.092, "Sn 5s": 0.042, "Sn 5p": 0.5}}, "ground_state": {"method": "r²SCAN", "program": "our DFT code", "energy_above_hull_meV_per_atom": 39, "magnetic_order": "none"}, "notes_on_the_results": {"notes": ["Within 1.5 eV of the Fermi level the density of states, per eV and atom and averaged over about 0.1 eV, is highest (0.86) at the lower end of that range. Within 1.5 eV of the Fermi level it is lowest (0.35) at +0.90 eV."]}, "run_times": {"this_property": ["Our DFT code, r²SCAN single point with density of states (10 atoms, 256 k-points, 1,372-point k-mesh for the density of states): 40 s on 16 vCPUs (AMD EPYC)."]}}